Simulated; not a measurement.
{"formula": "C6H17Cl2N3O5Pt", "space_group": "P-1", "property": "refractive index and optical absorption", "method": {"name": "r²SCAN+rVV10 by independent particles, moved to HSE06's gap, without excitons, local fields, phonons or spin–orbit coupling", "program": "dft", "known_error": "In our tests on three crystals of molecules or rare-gas atoms the refractive index was 6 to 9% too high, partly because their relaxed cells are denser than the measured ones."}, "notes": ["If p, d or f levels of Pt form a band edge, spin–orbit coupling mixes them, which can brighten a weak or forbidden transition, though not one that parity forbids.", "If this gap lies between the filled and the empty d levels of Pt, excitations within that shell can absorb light far below it.", "The onsets rest on HSE06's gap, which is too narrow in such crystals, and leave out excitons, which lower a real edge and so take back much of that error, or reverse it. In our two tests, that gap lay 0.3 and 0.4 eV above the measured edge of absorption.", "Coordinates of k are in the reciprocal axes of the conventional cell.", "The remaining notes are on the crystal's structure and ground state.", "In a crystal of molecules, the gap in r²SCAN+rVV10 was typically 35 to 45% narrower than by G₀W₀ in our tests."], "caution": "Some of these results are doubtful; see the notes after them.", "values": {"refractive_index_at_long_wavelengths": 1.73, "electronic_permittivity": 3.0, "refractive_index_at_589_nm": 1.77, "refractive_index_at_589_nm_by_polarisation": {"at 34° from b": 1.71, "at 27° from c": 1.77, "at 26° from a": 1.81}, "birefringence_at_long_wavelengths": 0.097, "birefringence_at_589_nm": 0.108, "abbe_number": 30, "onset_of_direct_absorption_at_1_per_μm_eV": 4.09, "onset_above_band_gap_eV": 0.04, "onset_of_direct_absorption_at_10_per_μm_eV": 4.64, "direct_absorption_at_589_nm_per_μm": 0, "efficiency_of_an_ideal_solar_cell_0.5_μm_thick_by_direct_absorption_percent": 0.0}, "structure": {"cell": {"a": 7.617, "b": 8.895, "c": 10.127, "alpha": 94.29, "beta": 96.01, "gamma": 108.33}, "sites": [["N", "2i", 0.0438, 0.2255, 0.4447], ["N", "2i", 0.3226, 0.4932, 0.6126], ["N", "2i", 0.4388, 0.8022, 0.9221], ["H", "2i", 0.0251, 0.7251, 0.9129], ["H", "2i", 0.0532, 0.114, 0.425], ["H", "2i", 0.0665, 0.901, 0.8324], ["H", "2i", 0.0873, 0.7765, 0.5967], ["H", "2i", 0.1396, 0.3004, 0.3947], ["H", "2i", 0.1684, 0.9077, 0.9996], ["H", "2i", 0.1719, 0.6278, 0.2082], ["H", "2i", 0.2787, 0.1667, 0.0781], ["H", "2i", 0.3046, 0.5977, 0.651], ["H", "2i", 0.3297, 0.4978, 0.5127], ["H", "2i", 0.3496, 0.8427, 0.1081], ["H", "2i", 0.4204, 0.6704, 0.0859], ["H", "2i", 0.414, 0.2096, 0.2396], ["H", "2i", 0.4277, 0.3623, 0.1326], ["H", "2i", 0.4478, 0.4887, 0.656], ["H", "2i", 0.4112, 0.1387, 0.8866], ["H", "2i", 0.4522, 0.0628, 0.6101], ["Pt", "2i", 0.1075, 0.3004, 0.6452], ["C", "2i", 0.1298, 0.8385, 0.9017], ["C", "2i", 0.1726, 0.5583, 0.293], ["C", "2i", 0.2884, 0.8057, 0.8423], ["C", "2i", 0.3896, 0.1559, 0.5874], ["C", "2i", 0.412, 0.2363, 0.1366], ["C", "2i", 0.4481, 0.7944, 0.0652], ["O", "2i", 0.057, 0.5613, 0.377], ["O", "2i", 0.26, 0.1527, 0.6633], ["O", "2i", 0.2787, 0.7817, 0.7179], ["O", "2i", 0.2781, 0.4784, 0.3078], ["O", "2i", 0.439, 0.2455, 0.5033], ["Cl", "2i", 0.1466, 0.9143, 0.3188], ["Cl", "2i", 0.189, 0.3917, 0.8722]], "relaxed_in": "r²SCAN+rVV10", "starting_structure": "a measured one from the Crystallography Open Database"}, "ground_state": {"method": "r²SCAN+rVV10", "program": "dft", "energy_above_hull_meV_per_atom": 179, "magnetic_order": "none"}, "notes_on_the_results": {"notes": ["Every transition is moved up by 1.10 eV, which makes the least direct gap 4.06 eV, as in HSE06. That is also its band gap, to within 0.02 eV.", "The transition across r²SCAN+rVV10's least direct gap, at a point near k = (0.37, −0.47, 0.44), is weak: its Kane energy 2|p|²/m is 0.02 eV, as a mean over polarisations. The first transition at that point whose mean Kane energy is 1 eV or more lies 1.94 eV higher.", "The polarisations' onsets lie close together: their spread, from where one reaches 1 per μm to where all do, is 0.05 eV.", "Up to 11 eV, the mean ε₂, smoothed by 0.1 eV, has 6 peaks, of which the lowest in energy and the most prominent are 1.1 at 4.7 eV, 2.9 at 6.0 eV, 6.6 at 6.8 eV and 2.0 at 9.5 eV.", "Spin–orbit coupling, which is left out, widens the least direct gap by 0.06 eV, and may move the onsets by as much."]}, "run_times": {"this_property": ["HSE06 single point with band energies (68 atoms, 18 k-points, bands at 8 k-points): 46 s on 32 vCPUs (Intel Xeon).", "r²SCAN+rVV10 single point with independent-particle optics (68 atoms, 36 k-points, 287 bands, k·p interpolation between the k-points): 56 s on 16 vCPUs (AMD EPYC).", "r²SCAN+rVV10 single point with independent-particle optics (68 atoms, 36 k-points, 1 k-point for the optics, 104 empty bands): 73 s on 16 vCPUs (Intel Xeon).", "Together these used 59 vCPU-minutes."]}}